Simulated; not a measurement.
{"formula": "Cs2ZrBi2", "space_group": "Ibam", "property": "spin–orbit splittings at the band edges", "method": {"name": "r²SCAN with spin–orbit coupling", "program": "dft", "known_error": "In our tests on 11 semiconductors with no atom heavier than tellurium, r²SCAN's split-off energies were typically 5% under the measured ones (in Carrier and Wei, arXiv:cond-mat/0403409), while its gaps are usually too narrow, and its spin splittings have had only one test against measurement (Sakano et al., arXiv:1205.3005)."}, "notes": ["The bands, and so the gap, were made self-consistent with spin–orbit coupling, with no atom moved.", "The crystal has an inversion, which with time reversal keeps every level twofold, so no band's spins are split.", "Coordinates of k are in the reciprocal axes of the conventional cell.", "The remaining notes are on the crystal's structure and ground state.", "The ground state's two gaps alone don't show whether spin–orbit coupling has inverted the bands.", "Without spin–orbit coupling, the gap in r²SCAN+rVV10 of a compound of Pb, Bi or Po can be far wider than the real one, as it is in PbTe and Bi₂Te₃."], "caution": "Some of these results are doubtful; see the notes after them.", "structure": {"cell": {"a": 8.314, "b": 15.693, "c": 7.432}, "sites": [["Cs", "8j", 0.1517, 0.3493, 0], ["Zr", "4a", 0, 0, 0.25], ["Bi", "8j", 0.1839, 0.1016, 0]], "relaxed_in": "r²SCAN+rVV10", "starting_structure": "a calculated one from the Alexandria database"}, "values": {"r²SCAN_gap_without_the_coupling_eV": 0.44, "r²SCAN_gap_with_the_coupling_eV": 0.36, "valence_top_at": "near k = (0.02, 0.97, 0)", "conduction_bottom_at": "near k = (0.56, 0.1, 0.04)", "valence_spin_splitting_meV": 0, "valence_spin_splitting_coefficient_α_eV_Å": 0, "conduction_spin_splitting_meV": 0, "conduction_spin_splitting_coefficient_α_eV_Å": 0}, "ground_state": {"method": "r²SCAN+rVV10", "program": "dft", "energy_above_hull_meV_per_atom": 17, "magnetic_order": "none"}, "notes_on_the_results": {"notes": ["In so narrow a gap the coupling may have inverted the bands, which this calculation doesn't check.", "Without the coupling, neither edge is a threefold level that lies clear of the other bands, so no split-off energy is given."]}, "run_times": {"this_property": ["r²SCAN single point, 2 runs (10 atoms): 15 s (3×3×3 k-mesh) and 23 s (75 k-points) on 4 vCPUs (Intel Xeon).", "r²SCAN single point with band energies (10 atoms, 48 k-points, bands at 63 k-points): 29 s on 16 vCPUs (Intel Xeon).", "r²SCAN single point with band energies (10 atoms, 48 k-points, bands at 18 k-points): 28 s on 4 vCPUs (Intel Xeon).", "r²SCAN+SOC single point with band energies (10 atoms, 32 k-points, with a search for the band edges over many further k-points): 32 s on 16 vCPUs (Intel Xeon).", "Together these used 21 vCPU-minutes."]}}